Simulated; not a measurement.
{"formula": "Zr3Ni2CuAl3", "space_group": "P-62m", "property": "electric field gradients and quadrupole couplings", "method": {"name": "r²SCAN", "program": "our DFT code", "known_error": "In our tests on 74 crystals, 83 quadrupole couplings of various elements lay typically 10% from the measured ones, and within 25% four times in five, though small ones can be far off."}, "notes": ["The gradients are for atoms at rest. Vzz is the tensor's principal value of largest size. A coupling is the size of eQVzz/h, for the isotope's tabulated quadrupole moment Q (Stone, IAEA, INDC(NDS)-0833, 2021).", "The gradient at Ni is less sure than the known error says. In our repeats of gradients over 0.3 × 10²¹ V/m² that passed our other checks, our DFT code's and VASP's sizes differed by over a quarter at 17 of 48 sites of Ni and 12 of 44 of Ir, against 4% of all others."], "caution": "Some of these results are doubtful; see the notes after them.", "values": {"sites": {"Zr": {"Vzz_1e21_V_per_m2": 4.95, "asymmetry": 0.84, "isotope": "91Zr", "quadrupole_coupling_size_MHz": 21.1, "highest_NQR_line_MHz": 5.73}, "Ni": {"Vzz_1e21_V_per_m2": 2.91, "asymmetry": 0.0, "isotope": "61Ni", "quadrupole_coupling_size_MHz": 11.4, "highest_NQR_line_MHz": 5.7}, "Cu": {"Vzz_1e21_V_per_m2": 1.4, "asymmetry": 0.0, "Vzz_axis": "along c", "isotope": "63Cu", "quadrupole_coupling_size_MHz": 7.45, "highest_NQR_line_MHz": 3.73}, "Al": {"Vzz_1e21_V_per_m2": -1.07, "asymmetry": 0.83, "isotope": "27Al", "quadrupole_coupling_size_MHz": 3.79, "highest_NQR_line_MHz": 1.03}}}, "structure": {"cell": {"a": 6.831, "c": 3.582}, "sites": [["Zr", "3f", 0.4117, 0, 0], ["Ni", "2d", "1/3", "2/3", 0.5], ["Cu", "1a", 0, 0, 0], ["Al", "3g", 0.7501, 0, 0.5]], "relaxed_in": "r²SCAN", "starting_structure": "a calculated one from the Open Quantum Materials Database"}, "ground_state": {"method": "r²SCAN", "program": "our DFT code", "energy_above_hull_meV_per_atom": 36, "magnetic_order": "none"}, "notes_on_the_results": {"notes": ["By Löwdin's projections, Cu's d orbitals hold 9.66 electrons, and dxy + dx²−y² − (dxz + dyz)/2 − dz² is −0.01, with z along the axis of Vzz. These counts move charge from anions to cations, so they compare only between sites with like neighbours, and to about 0.03 electron. A positive imbalance makes Vzz more positive, but uneven p orbitals, which aren't counted, often outweigh it.", "At Zr, Ni and Al, a coarser mesh of k-points may change the gradient by up to a quarter, or by 0.04 × 10²¹ V/m² where it is small.", "Where the asymmetry is near 1, Vzz's sign and axis say little."]}, "run_times": {"this_property": ["Our DFT code, r²SCAN single point with electric field gradients (9 atoms, 3,312 k-points): 19 s on 16 vCPUs (AMD EPYC).", "Our DFT code, r²SCAN single point with electric field gradients (9 atoms, 1,800 k-points): 44 s on 4 vCPUs (AMD EPYC).", "Our DFT code, r²SCAN single point (9 atoms, 896 k-points): 18 s on 4 vCPUs (AMD EPYC).", "Together these used 9.2 vCPU-minutes."]}}